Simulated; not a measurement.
{"formula": "ScPd3Ga2", "space_group": "P6_3/mmc", "property": "optical response and colour of a metal", "method": {"name": "r²SCAN", "program": "dft", "known_error": "In our tests on 21 metals, its reflectance near 633 nm missed the measured one by 4 percentage points in the median, but by 19 to 28 in copper, TiN and AuAl₂, and in an earlier test by 38 in VN."}, "notes": ["The spectrum is that of independent particles, without local fields or spin–orbit coupling. The free electrons' damping isn't calculated, but taken as 0.1 eV. The transitions between bands are smeared by 0.1 eV, and their lifetimes, which would smooth peaks and dips, are left out.", "A reflectance is a flat surface's at normal incidence, and the colour is that of its mirror reflection in daylight. They and ε are means over polarisations. The film is free-standing and has that mean ε, and the sunlight is AM1.5G. The sphere is far smaller than the wavelength, and a value for a range is a mean over photon energy. The dip is the lowest clear local minimum from 390 to 750 nm, and its place is only rough.", "The lowest plasmon is taken as the first energy at which ε₁ rises through zero with an ε₂ under 2, or under 5 if that zero is sharp. The strongest peak of energy loss can lie far higher. Over 8 eV ε₁ often grazes zero, so the plasmon can be many eV wide, and another zero could have counted. Its energy hasn't been tested against measurement."], "caution": "The crystal's structure or ground state is in some doubt; see the notes after the results.", "values": {"unscreened_plasma_energy_of_free_electrons_eV": 4.84, "least_unscreened_plasma_energy_over_polarisations_eV": 3.48, "polarisation_of_plasmon_and_onset": "across c", "lowest_plasmon_eV": 13.2, "interband_onset_eV": null, "reflectance_percent": {"450 nm": 44, "550 nm": 36, "633 nm": 51, "650 nm": 56}, "permittivity_at_633_nm": {"ε1": -2.7, "ε2": 7.9}, "dip_in_reflectance": {"wavelength_nm": 570, "reflectance_percent": 35}, "interband_ε2": {"0.5 eV": 90, "0.75 eV": 53, "1 eV": 30, "1.25 eV": 18, "1.5 eV": 13, "2 eV": 7.4, "3 eV": 14, "5 eV": 6.1}, "plasmonic_quality_−ε1/ε2_at_633_nm": 0.35, "colour_CIELAB": {"L*": 68, "a*": 9, "b*": -6, "C*": 11}, "sunlight_absorbed_by_an_opaque_piece_percent": 39, "daylight_through_a_10_nm_film_percent": 43, "width_of_hyperbolic_range_eV": 0.0, "absorption_of_a_small_sphere_in_water_um2_per_um3": {"400 to 700 nm": 19, "700 to 1350 nm": 6.1}, "mean_interband_ε2_from_800_to_2500_nm": 36}, "structure": {"cell": {"a": 4.318, "c": 11.821}, "sites": [["Sc", "2b", 0, 0, 0.25], ["Pd", "2a", 0, 0, 0], ["Pd", "4f", "1/3", "2/3", 0.1293], ["Ga", "4f", "1/3", "2/3", 0.5909]], "relaxed_in": "r²SCAN", "starting_structure": "a guess, made by putting other elements into another crystal's structure, and relaxing or resizing it with learned potentials"}, "ground_state": {"method": "r²SCAN", "program": "dft", "energy_above_hull_meV_per_atom": 0, "magnetic_order": "none"}, "notes_on_the_results": {"notes": ["The free electrons' plasma energy is 4.84 eV (5.4 across c and 3.5 along c). The plasmon is given for light polarised across c, where the crystal conducts best. That polarisation's ε₁ first rises through zero at 2.10 eV, but with an ε₂ of 5.3 that is too damped to count as a plasmon. The lowest zero that is sharp, or has little loss, is the plasmon at 13.20 eV.", "Up to 8 eV, the mean ε₂ of the transitions between bands has local peaks of 14 at 3.0 eV and 6.0 at 7.2 eV. For light polarised across c, the ε₂ of the transitions between bands is already over 1 at 0.3 eV, the lowest energy that is looked at, so no onset is given. A clear window, in which it stays under 1 just above the plasmon, is looked for only where the plasmon lies under 5 eV.", "At 633 nm, depending on the polarisation, it reflects 54% across c and 46% along c, a contrast of 7 points by the unrounded values.", "Between 0.5 and 5 eV, a small sphere of it in water absorbs with its most prominent peak at 2.00 eV, where its cross-section for each volume is 32 μm² per μm³ and ε is −2.8 + 5.3i for the polarisation that absorbs most. By 5 eV that cross-section has risen further, to 83. The sphere's plasmon needs ε₁ near −3.5 and a small ε₂.", "From 5.85 eV to 7.24 eV, ε₁ is negative for one polarisation and positive for another, and that is the widest of several such stretches. But to count as hyperbolic it has to be larger in size than ε₂ in both, and no such range is 0.05 eV wide. Within that stretch it comes nearest at 7.15 eV, where ε is −0.78 + 5.3i across c and 1.2 + 7.2i along c.", "The remaining notes are on the crystal's structure and ground state.", "Learned potentials relaxed some other structures of this formula and put them higher, and DFT didn't calculate them, so one may still be lower."]}, "run_times": {"this_property": ["r²SCAN single point with independent-particle optics (12 atoms, 400 k-points, 192 bands, k·p interpolation between the k-points): 3.2 min on 4 vCPUs (AMD EPYC)."]}}